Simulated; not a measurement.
{"formula": "K2Cr3O10", "space_group": "P2_1/c", "property": "Bader charges", "method": {"name": "r²SCAN, with Bader's analysis of the density", "program": "our DFT code", "known_error": "In our tests on over 100 crystals, our DFT code's and VASP's mean charges of an element differed by 0.01 e in the median, and by about 0.3 e at most, in perchlorates, where our DFT code's match a calculation with all the electrons."}, "notes": ["Sites are numbered by element in the order of the structure's list, and are given only where an element's atoms differ by 0.05 e or more.", "A Bader charge is not an oxidation state: in a salt it's usually smaller, and in an alloy it also counts how the atoms share the space.", "Our own script averages the atoms' charges, and gives any maximum of the density on a bond between two like atoms of a non-metal or metalloid to those atoms.", "The remaining notes are on the crystal's structure and ground state.", "The gap in r²SCAN is typically 20 to 30% too narrow, by our tests."], "values": {"mean_charges_e": {"K": 0.91, "Cr": 2.18, "O": -0.83}, "charges_of_unlike_sites_e": {"O1": -0.99, "O2": -0.84, "O3": -0.75, "O4": -0.84, "O5": -0.79, "O6": -0.97, "O7": -0.79, "O8": -0.84, "O9": -0.73, "O10": -0.81}, "mean_basin_volumes_Å3": {"K": 19.9, "Cr": 7.3, "O": 17.7}}, "structure": {"cell": {"a": 7.405, "b": 17.621, "c": 9.599, "beta": 130.03}, "sites": [["K", "4e", 0.0155, 0.0928, 0.3773], ["K", "4e", 0.4227, 0.2014, 0.941], ["Cr", "4e", 0.0554, 0.7201, 0.5282], ["Cr", "4e", 0.2438, 0.5881, 0.8331], ["Cr", "4e", 0.4161, 0.5029, 0.6524], ["O", "4e", 0.0413, 0.6407, 0.6395], ["O", "4e", 0.0738, 0.6926, 0.3782], ["O", "4e", 0.1364, 0.5657, 0.9263], ["O", "4e", 0.1791, 0.2303, 0.5648], ["O", "4e", 0.1969, 0.5232, 0.4469], ["O", "4e", 0.3154, 0.5063, 0.7823], ["O", "4e", 0.2832, 0.7314, 0.1802], ["O", "4e", 0.3818, 0.0664, 0.7614], ["O", "4e", 0.4724, 0.6382, 0.9669], ["O", "4e", 0.4849, 0.5799, 0.3337]], "relaxed_in": "r²SCAN", "starting_structure": "a measured one from the Crystallography Open Database"}, "ground_state": {"method": "r²SCAN", "program": "our DFT code", "energy_above_hull_meV_per_atom": 17, "magnetic_order": "none"}, "run_times": {"this_property": ["Our DFT code, r²SCAN single point with Bader charges (60 atoms, 48 k-points): 68 s on 16 vCPUs (AMD EPYC)."]}}